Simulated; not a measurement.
{"formula": "HfTi2Ni4As4", "space_group": "Pm", "property": "plasma frequency and Fermi velocity", "method": {"name": "r²SCAN", "program": "The DFT code and BoltzTraP2 26.3.1", "known_error": "In our tests on 28 metals, its plasma frequencies missed the measured ones by 13% in the median and were mostly too high, most of all in the magnets Fe and FeSn, at 1.7 and 2.6 times the measured."}, "notes": ["BoltzTraP2 interpolated the bands from 910 irreducible k-points. The sums over the Fermi surface are at 300 K, without spin–orbit coupling. The plasma frequency is Drude's, unscreened. All electrons are taken to have one mean free path λ, which isn't calculated. Correlations that make electrons heavier are left out."], "caution": "Some of these results are doubtful; see the notes after them.", "structure": {"cell": {"a": 6.206, "b": 3.721, "c": 7.096, "beta": 90.11}, "sites": [["Hf", "1a", 0, 0, 0], ["Ti", "1b", 0.0615, 0.5, 0.3761], ["Ti", "1b", 0.5503, 0.5, 0.5032], ["Ni", "1a", 0.3824, 0, 0.2493], ["Ni", "1a", 0.8954, 0, 0.629], ["Ni", "1b", 0.1505, 0.5, 0.7457], ["Ni", "1b", 0.6753, 0.5, 0.1292], ["As", "1a", 0.2786, 0, 0.5778], ["As", "1a", 0.7663, 0, 0.3195], ["As", "1b", 0.3021, 0.5, 0.0613], ["As", "1b", 0.7547, 0.5, 0.8048]], "relaxed_in": "r²SCAN", "starting_structure": "a calculated one from the Open Quantum Materials Database"}, "values": {"plasma_frequency_eV": 0.94, "rms_fermi_velocity_1e5_m_per_s": 1.68, "resistivity_times_mean_free_path_1e-16_ohm_m2": 105, "lowest_plasma_frequency_eV": 0.68, "highest_plasma_frequency_eV": 1.2, "resistivity_times_mean_free_path_along_best_axis_1e-16_ohm_m2": 72.6, "resistivity_times_mean_free_path_along_worst_axis_1e-16_ohm_m2": 174}, "ground_state": {"method": "r²SCAN", "program": "dft", "energy_above_hull_meV_per_atom": 0, "magnetic_order": "none"}, "notes_on_the_results": {"notes": ["The plasma frequency is 1.20 eV along b, 0.88 at 17° from [101] and 0.68 at 24° from a, with a root mean square of 0.94. On their own k-mesh, these sums have 0.18 states per eV and atom at the Fermi level.", "The resistivity times λ is 72.6 × 10⁻¹⁶ Ω m² along b, 112 at 14° from [101] and 174 at 22° from [10−1], with a harmonic mean of 105.", "In this method it has few carriers, whose number rests on a slight overlap of the bands, so these figures are only rough."]}, "run_times": {"this_property": ["r²SCAN single point with band energies, 5 runs (11 atoms, 280 k-points): from 21 s (bands at 130 k-points) to 61 s (bands at 910 k-points) on 16 vCPUs (AMD EPYC), summing to 3.3 min.", "BoltzTraP2, band interpolation and Boltzmann transport, 3 runs (11 atoms, 4 bands): from 3 s (130 irreducible k-points) to 6 s (910 irreducible k-points) on 4 vCPUs (AMD EPYC), summing to 13 s.", "Together these used 53 vCPU-minutes."]}}